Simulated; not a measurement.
{"formula": "Ba2MgSbO6", "space_group": "R-3m", "property": "band gap", "method": {"name": "HSE06, without phonons or spin–orbit coupling", "program": "dft", "known_error": "In our tests HSE06 and r²SCAN disagreed on which magnets are half-metals, as on Co₂MnSi and Co₂FeSi, and we have no test of one spin's gap against measurement."}, "notes": ["HSE06 exaggerates a metal's splitting of the spins, and can make a half-metal of one that really has no such gap, or no moments.", "The calculation keeps the crystal's symmetry, so it could miss a gap that needs orbitals or charges to order, or atoms to pair.", "The remaining notes are on the crystal's structure and ground state.", "r²SCAN can give a metal moments that are too large, or that the real one lacks, and can choose the wrong order."], "caution": "The crystal's structure or ground state is in some doubt; see the notes after the results.", "structure": {"cell": {"a": 5.826, "c": 29.387}, "sites": [["Ba", "6c", 0, 0, 0.1283], ["Ba", "6c", 0, 0, 0.288], ["Mg", "3a", 0, 0, 0], ["Mg", "3b", 0, 0, 0.5], ["Sb", "6c", 0, 0, 0.4093], ["O", "18h", 0.153, 0.847, 0.4539], ["O", "18h", 0.1642, 0.8358, 0.6258]], "relaxed_in": "r²SCAN", "starting_structure": "a calculated one from the Alexandria database"}, "values": {"band_gap_eV": 0.0, "gap_of_one_spin_eV": 5.47, "sizes_of_the_largest_moments_within_atomic_spheres_μB": {"O": 0.21}}, "ground_state": {"method": "r²SCAN", "program": "dft", "energy_above_hull_meV_per_atom": 108, "band_gap_eV": 0.0, "band_gap_with_spin_orbit_eV": 0.0, "magnetic_order": "ferromagnetic", "kind_of_order_is_decided_in_this_method": false}, "notes_on_the_results": {"notes": ["It is a half-metal in HSE06: the majority spin has a gap of 5.47 eV, with the Fermi level about 0.5 eV above the gap's lower edge.", "In r²SCAN it is a half-metal too.", "The remaining notes are on the crystal's structure and ground state.", "The magnetic order is undecided, since the lowest states are too close to rank with confidence.", "The crystal's carriers and moments are those of holes in its anions' p bands. A functional without exact exchange spreads such holes too far, and so can a hybrid on the same symmetric structure. A real crystal would probably trap them, on single anions or in bonds between two, and not be a magnetic metal."]}, "run_times": {"this_property": ["HSE06 single point with band energies (20 atoms, 64 k-points, bands at 6 k-points, spin-polarised): 3.2 min on 16 vCPUs (Intel Xeon)."]}}